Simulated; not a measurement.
{"series": "On CoF₂(110), one Co atom takes one Cl after another", "what_changes": "their number", "about": "These values are gathered from the members' own records, and the series may have further members that aren't given here. A pair of members is compared in the methods that have both. The methods disagree on it if two put it in opposite orders, each by more than any stated margin, and it's otherwise too close to tell if one is within that margin. Signs are counted likewise. A percentage is null where the mean size is within the margin. Agreement between methods doesn't show that they're right.", "quantities": [{"quantity": "the energy to take up the last ligand from its acid, in eV", "methods_and_checks": ["A model of a step in thermal atomic layer etching. Materials and reagents are varied systematically, so this pair needn't be a known or workable etch. Each value is the energy of its equation's right side less the left, so a large positive one is a very unfavourable step. What isn't in square brackets is a gas. Each gas is the one written molecule, though some would condense or form dimers, as those of Al and Ga do strongly. Plane-wave PAW DFT, with no zero-point terms. Learned potentials proposed the structures, r²SCAN+rVV10 converged them, and any other method is a single point on those. RPBE has no dispersion term, so can put a state that dispersion binds, as it does a large adsorbed molecule, far too high. This sort missed our check against the temperatures at which chlorosilanes and TiCl₄ begin to etch fluoride powders, which tests only an order. Over 17 cases, the energy of an atom's whole removal from one flat face in r²SCAN+rVV10 put 28 of 38 like pairs (74%) in the measured order, where the mark was 75% and chance gives 50%. Those cases rest on seven slabs, and no other ligand or sort of surface was tested. With two or more ligands on the atom, one search alone can miss a far lower form. "], "members": [{"member": "1", "note": "[surface] + HCl → [Co with 1 Cl] + HF. HSE06-D3(BJ), RPBE and rev-vdW-DF2 are less sure here.", "r²SCAN+rVV10": -0.46, "HSE06-D3(BJ)": -0.48, "rev-vdW-DF2": -0.48, "RPBE": -0.27}, {"member": "2", "note": "[Co with 1 Cl] + HCl → [Co with 2 Cl] + HF. HSE06-D3(BJ), RPBE and rev-vdW-DF2 are less sure here. Its own record lists a doubt.", "r²SCAN+rVV10": -0.31, "HSE06-D3(BJ)": -0.32, "rev-vdW-DF2": -0.35, "RPBE": -0.03}], "agreement": {"margin": 0.03, "all methods but RPBE": {"on_each_member's_sign": {"agree": 2, "disagree": 0}, "on_each_pair's_order": {"agree": 1, "disagree": 0}}, "all methods": {"on_each_member's_sign": {"agree": 1, "disagree": 0, "too_close_to_tell": 1}, "on_each_pair's_order": {"agree": 1, "disagree": 0}}, "HSE06-D3(BJ) against r²SCAN+rVV10": {"on_each_member's_sign": {"agree": 2, "disagree": 0}, "on_each_pair's_order": {"agree": 1, "disagree": 0}, "mean_difference": -0.015, "mean_absolute_difference_as_percent_of_the_mean_size": 3.9, "mean_absolute_difference_in_changes_between_members_as_percent_of_their_mean_size": 6.7}, "rev-vdW-DF2 against r²SCAN+rVV10": {"on_each_member's_sign": {"agree": 2, "disagree": 0}, "on_each_pair's_order": {"agree": 1, "disagree": 0}, "mean_difference": -0.03, "mean_absolute_difference_as_percent_of_the_mean_size": 7.8, "mean_absolute_difference_in_changes_between_members_as_percent_of_their_mean_size": 13.3}, "RPBE against r²SCAN+rVV10": {"on_each_member's_sign": {"agree": 1, "disagree": 0, "too_close_to_tell": 1}, "on_each_pair's_order": {"agree": 1, "disagree": 0}, "mean_difference": 0.235, "mean_absolute_difference_as_percent_of_the_mean_size": 61.0, "mean_absolute_difference_in_changes_between_members_as_percent_of_their_mean_size": 60.0}}}, {"quantity": "the energy for the atom to leave with its ligands, in eV", "methods_and_checks": ["A model of a step in thermal atomic layer etching. Materials and reagents are varied systematically, so this pair needn't be a known or workable etch. Each value is the energy of its equation's right side less the left, so a large positive one is a very unfavourable step. What isn't in square brackets is a gas. Each gas is the one written molecule, though some would condense or form dimers, as those of Al and Ga do strongly. Plane-wave PAW DFT, with no zero-point terms. Learned potentials proposed the structures, r²SCAN+rVV10 converged them, and any other method is a single point on those. RPBE has no dispersion term, so can put a state that dispersion binds, as it does a large adsorbed molecule, far too high. This sort missed our check against the temperatures at which chlorosilanes and TiCl₄ begin to etch fluoride powders, which tests only an order. Over 17 cases, the energy of an atom's whole removal from one flat face in r²SCAN+rVV10 put 28 of 38 like pairs (74%) in the measured order, where the mark was 75% and chance gives 50%. Those cases rest on seven slabs, and no other ligand or sort of surface was tested. With two or more ligands on the atom, one search alone can miss a far lower form. "], "members": [{"member": "1", "note": "[Co with 1 Cl] → [vacancy] + CoFCl. In r²SCAN+rVV10 the vacancy can heal by 0.5 eV. HSE06-D3(BJ), RPBE and rev-vdW-DF2 are less sure here.", "r²SCAN+rVV10": 4.42, "HSE06-D3(BJ)": 4.15, "rev-vdW-DF2": 3.3, "RPBE": 1.75}, {"member": "2", "note": "[Co with 2 Cl] → [vacancy] + CoCl₂. In r²SCAN+rVV10 the vacancy can heal by 0.5 eV. HSE06-D3(BJ), RPBE and rev-vdW-DF2 are less sure here. Its own record lists a doubt.", "r²SCAN+rVV10": 4.2, "HSE06-D3(BJ)": 3.88, "rev-vdW-DF2": 3.13, "RPBE": 1.27}], "agreement": {"margin": 0.03, "all methods but RPBE": {"on_each_member's_sign": {"agree": 2, "disagree": 0}, "on_each_pair's_order": {"agree": 1, "disagree": 0}}, "all methods": {"on_each_member's_sign": {"agree": 2, "disagree": 0}, "on_each_pair's_order": {"agree": 1, "disagree": 0}}, "HSE06-D3(BJ) against r²SCAN+rVV10": {"on_each_member's_sign": {"agree": 2, "disagree": 0}, "on_each_pair's_order": {"agree": 1, "disagree": 0}, "mean_difference": -0.295, "mean_absolute_difference_as_percent_of_the_mean_size": 6.8, "mean_absolute_difference_in_changes_between_members_as_percent_of_their_mean_size": 22.7}, "rev-vdW-DF2 against r²SCAN+rVV10": {"on_each_member's_sign": {"agree": 2, "disagree": 0}, "on_each_pair's_order": {"agree": 1, "disagree": 0}, "mean_difference": -1.1, "mean_absolute_difference_as_percent_of_the_mean_size": 25.4, "mean_absolute_difference_in_changes_between_members_as_percent_of_their_mean_size": 22.7}, "RPBE against r²SCAN+rVV10": {"on_each_member's_sign": {"agree": 2, "disagree": 0}, "on_each_pair's_order": {"agree": 1, "disagree": 0}, "mean_difference": -2.8, "mean_absolute_difference_as_percent_of_the_mean_size": 65.0, "mean_absolute_difference_in_changes_between_members_as_percent_of_their_mean_size": 118.2}}}, {"quantity": "the energy of the whole removal from this site, in eV", "methods_and_checks": ["A model of a step in thermal atomic layer etching. Materials and reagents are varied systematically, so this pair needn't be a known or workable etch. Each value is the energy of its equation's right side less the left, so a large positive one is a very unfavourable step. What isn't in square brackets is a gas. Each gas is the one written molecule, though some would condense or form dimers, as those of Al and Ga do strongly. Plane-wave PAW DFT, with no zero-point terms. Learned potentials proposed the structures, r²SCAN+rVV10 converged them, and any other method is a single point on those. RPBE has no dispersion term, so can put a state that dispersion binds, as it does a large adsorbed molecule, far too high. This sort missed our check against the temperatures at which chlorosilanes and TiCl₄ begin to etch fluoride powders, which tests only an order. Over 17 cases, the energy of an atom's whole removal from one flat face in r²SCAN+rVV10 put 28 of 38 like pairs (74%) in the measured order, where the mark was 75% and chance gives 50%. Those cases rest on seven slabs, and no other ligand or sort of surface was tested. With two or more ligands on the atom, one search alone can miss a far lower form. "], "members": [{"member": "1", "note": "[surface] + HCl → [vacancy] + CoFCl + HF. In r²SCAN+rVV10 the vacancy can heal by 0.5 eV. HSE06-D3(BJ), RPBE and rev-vdW-DF2 are less sure here.", "r²SCAN+rVV10": 3.97, "HSE06-D3(BJ)": 3.67, "rev-vdW-DF2": 2.81, "RPBE": 1.49}, {"member": "2", "note": "[surface] + 2 HCl → [vacancy] + CoCl₂ + 2 HF. In r²SCAN+rVV10 the vacancy can heal by 0.5 eV. HSE06-D3(BJ), RPBE and rev-vdW-DF2 are less sure here. Its own record lists a doubt.", "r²SCAN+rVV10": 3.44, "HSE06-D3(BJ)": 3.08, "rev-vdW-DF2": 2.29, "RPBE": 0.98}], "agreement": {"margin": 0.03, "all methods but RPBE": {"on_each_member's_sign": {"agree": 2, "disagree": 0}, "on_each_pair's_order": {"agree": 1, "disagree": 0}}, "all methods": {"on_each_member's_sign": {"agree": 2, "disagree": 0}, "on_each_pair's_order": {"agree": 1, "disagree": 0}}, "HSE06-D3(BJ) against r²SCAN+rVV10": {"on_each_member's_sign": {"agree": 2, "disagree": 0}, "on_each_pair's_order": {"agree": 1, "disagree": 0}, "mean_difference": -0.33, "mean_absolute_difference_as_percent_of_the_mean_size": 8.9, "mean_absolute_difference_in_changes_between_members_as_percent_of_their_mean_size": 11.3}, "rev-vdW-DF2 against r²SCAN+rVV10": {"on_each_member's_sign": {"agree": 2, "disagree": 0}, "on_each_pair's_order": {"agree": 1, "disagree": 0}, "mean_difference": -1.16, "mean_absolute_difference_as_percent_of_the_mean_size": 31.2, "mean_absolute_difference_in_changes_between_members_as_percent_of_their_mean_size": 1.9}, "RPBE against r²SCAN+rVV10": {"on_each_member's_sign": {"agree": 2, "disagree": 0}, "on_each_pair's_order": {"agree": 1, "disagree": 0}, "mean_difference": -2.47, "mean_absolute_difference_as_percent_of_the_mean_size": 66.7, "mean_absolute_difference_in_changes_between_members_as_percent_of_their_mean_size": 3.8}}}, {"quantity": "the energy of the whole removal from the bulk crystal, in eV", "methods_and_checks": ["A model of a step in thermal atomic layer etching. Materials and reagents are varied systematically, so this pair needn't be a known or workable etch. Each value is the energy of its equation's right side less the left, so a large positive one is a very unfavourable step. What isn't in square brackets is a gas. Each gas is the one written molecule, though some would condense or form dimers, as those of Al and Ga do strongly. Plane-wave PAW DFT, with no zero-point terms. Learned potentials proposed the structures, r²SCAN+rVV10 converged them, and any other method is a single point on those. RPBE has no dispersion term, so can put a state that dispersion binds, as it does a large adsorbed molecule, far too high. This sort missed our check against the temperatures at which chlorosilanes and TiCl₄ begin to etch fluoride powders, which tests only an order. Over 17 cases, the energy of an atom's whole removal from one flat face in r²SCAN+rVV10 put 28 of 38 like pairs (74%) in the measured order, where the mark was 75% and chance gives 50%. Those cases rest on seven slabs, and no other ligand or sort of surface was tested. With two or more ligands on the atom, one search alone can miss a far lower form. "], "members": [{"member": "1", "note": "[Co's share of the crystal] + HCl → CoFCl + HF.", "r²SCAN+rVV10": 2.72, "HSE06-D3(BJ)": 2.53, "rev-vdW-DF2": 1.94, "RPBE": 1.04}, {"member": "2", "note": "[Co's share of the crystal] + 2 HCl → CoCl₂ + 2 HF. Its own record lists a doubt.", "r²SCAN+rVV10": 2.19, "HSE06-D3(BJ)": 1.94, "rev-vdW-DF2": 1.42, "RPBE": 0.53}], "agreement": {"margin": 0.03, "all methods but RPBE": {"on_each_member's_sign": {"agree": 2, "disagree": 0}, "on_each_pair's_order": {"agree": 1, "disagree": 0}}, "all methods": {"on_each_member's_sign": {"agree": 2, "disagree": 0}, "on_each_pair's_order": {"agree": 1, "disagree": 0}}, "HSE06-D3(BJ) against r²SCAN+rVV10": {"on_each_member's_sign": {"agree": 2, "disagree": 0}, "on_each_pair's_order": {"agree": 1, "disagree": 0}, "mean_difference": -0.22, "mean_absolute_difference_as_percent_of_the_mean_size": 9.0, "mean_absolute_difference_in_changes_between_members_as_percent_of_their_mean_size": 11.3}, "rev-vdW-DF2 against r²SCAN+rVV10": {"on_each_member's_sign": {"agree": 2, "disagree": 0}, "on_each_pair's_order": {"agree": 1, "disagree": 0}, "mean_difference": -0.775, "mean_absolute_difference_as_percent_of_the_mean_size": 31.6, "mean_absolute_difference_in_changes_between_members_as_percent_of_their_mean_size": 1.9}, "RPBE against r²SCAN+rVV10": {"on_each_member's_sign": {"agree": 2, "disagree": 0}, "on_each_pair's_order": {"agree": 1, "disagree": 0}, "mean_difference": -1.67, "mean_absolute_difference_as_percent_of_the_mean_size": 68.0, "mean_absolute_difference_in_changes_between_members_as_percent_of_their_mean_size": 3.8}}}, {"quantity": "the energy to take up the last ligand from another reagent, in eV", "methods_and_checks": ["A model of a step in thermal atomic layer etching. Materials and reagents are varied systematically, so this pair needn't be a known or workable etch. Each value is the energy of its equation's right side less the left, so a large positive one is a very unfavourable step. What isn't in square brackets is a gas. Each gas is the one written molecule, though some would condense or form dimers, as those of Al and Ga do strongly. Plane-wave PAW DFT, with no zero-point terms. Learned potentials proposed the structures, r²SCAN+rVV10 converged them, and any other method is a single point on those. RPBE has no dispersion term, so can put a state that dispersion binds, as it does a large adsorbed molecule, far too high. This sort missed our check against the temperatures at which chlorosilanes and TiCl₄ begin to etch fluoride powders, which tests only an order. Over 17 cases, the energy of an atom's whole removal from one flat face in r²SCAN+rVV10 put 28 of 38 like pairs (74%) in the measured order, where the mark was 75% and chance gives 50%. Those cases rest on seven slabs, and no other ligand or sort of surface was tested. With two or more ligands on the atom, one search alone can miss a far lower form. "], "members": [{"member": "1", "note": "[surface] + SiCl₄ → [Co with 1 Cl] + SiFCl₃. HSE06-D3(BJ), RPBE and rev-vdW-DF2 are less sure here.", "r²SCAN+rVV10": -1.0, "HSE06-D3(BJ)": -0.91, "rev-vdW-DF2": -0.96, "RPBE": -0.73}, {"member": "2", "note": "[Co with 1 Cl] + SiCl₄ → [Co with 2 Cl] + SiFCl₃. HSE06-D3(BJ), RPBE and rev-vdW-DF2 are less sure here. Its own record lists a doubt.", "r²SCAN+rVV10": -0.85, "HSE06-D3(BJ)": -0.76, "rev-vdW-DF2": -0.83, "RPBE": -0.49}], "agreement": {"margin": 0.03, "all methods but RPBE": {"on_each_member's_sign": {"agree": 2, "disagree": 0}, "on_each_pair's_order": {"agree": 1, "disagree": 0}}, "all methods": {"on_each_member's_sign": {"agree": 2, "disagree": 0}, "on_each_pair's_order": {"agree": 1, "disagree": 0}}, "HSE06-D3(BJ) against r²SCAN+rVV10": {"on_each_member's_sign": {"agree": 2, "disagree": 0}, "on_each_pair's_order": {"agree": 1, "disagree": 0}, "mean_difference": 0.09, "mean_absolute_difference_as_percent_of_the_mean_size": 9.7, "mean_absolute_difference_in_changes_between_members_as_percent_of_their_mean_size": 0.0}, "rev-vdW-DF2 against r²SCAN+rVV10": {"on_each_member's_sign": {"agree": 2, "disagree": 0}, "on_each_pair's_order": {"agree": 1, "disagree": 0}, "mean_difference": 0.03, "mean_absolute_difference_as_percent_of_the_mean_size": 3.2, "mean_absolute_difference_in_changes_between_members_as_percent_of_their_mean_size": 13.3}, "RPBE against r²SCAN+rVV10": {"on_each_member's_sign": {"agree": 2, "disagree": 0}, "on_each_pair's_order": {"agree": 1, "disagree": 0}, "mean_difference": 0.315, "mean_absolute_difference_as_percent_of_the_mean_size": 34.1, "mean_absolute_difference_in_changes_between_members_as_percent_of_their_mean_size": 60.0}}}, {"quantity": "the energy of the whole removal from this site by that reagent, in eV", "methods_and_checks": ["A model of a step in thermal atomic layer etching. Materials and reagents are varied systematically, so this pair needn't be a known or workable etch. Each value is the energy of its equation's right side less the left, so a large positive one is a very unfavourable step. What isn't in square brackets is a gas. Each gas is the one written molecule, though some would condense or form dimers, as those of Al and Ga do strongly. Plane-wave PAW DFT, with no zero-point terms. Learned potentials proposed the structures, r²SCAN+rVV10 converged them, and any other method is a single point on those. RPBE has no dispersion term, so can put a state that dispersion binds, as it does a large adsorbed molecule, far too high. This sort missed our check against the temperatures at which chlorosilanes and TiCl₄ begin to etch fluoride powders, which tests only an order. Over 17 cases, the energy of an atom's whole removal from one flat face in r²SCAN+rVV10 put 28 of 38 like pairs (74%) in the measured order, where the mark was 75% and chance gives 50%. Those cases rest on seven slabs, and no other ligand or sort of surface was tested. With two or more ligands on the atom, one search alone can miss a far lower form. "], "members": [{"member": "1", "note": "[surface] + SiCl₄ → [vacancy] + CoFCl + SiFCl₃. In r²SCAN+rVV10 the vacancy can heal by 0.5 eV. HSE06-D3(BJ), RPBE and rev-vdW-DF2 are less sure here.", "r²SCAN+rVV10": 3.42, "HSE06-D3(BJ)": 3.24, "rev-vdW-DF2": 2.33, "RPBE": 1.02}, {"member": "2", "note": "[surface] + 2 SiCl₄ → [vacancy] + CoCl₂ + 2 SiFCl₃. In r²SCAN+rVV10 the vacancy can heal by 0.5 eV. HSE06-D3(BJ), RPBE and rev-vdW-DF2 are less sure here. Its own record lists a doubt.", "r²SCAN+rVV10": 2.35, "HSE06-D3(BJ)": 2.21, "rev-vdW-DF2": 1.33, "RPBE": 0.05}], "agreement": {"margin": 0.03, "all methods but RPBE": {"on_each_member's_sign": {"agree": 2, "disagree": 0}, "on_each_pair's_order": {"agree": 1, "disagree": 0}}, "all methods": {"on_each_member's_sign": {"agree": 2, "disagree": 0}, "on_each_pair's_order": {"agree": 1, "disagree": 0}}, "HSE06-D3(BJ) against r²SCAN+rVV10": {"on_each_member's_sign": {"agree": 2, "disagree": 0}, "on_each_pair's_order": {"agree": 1, "disagree": 0}, "mean_difference": -0.16, "mean_absolute_difference_as_percent_of_the_mean_size": 5.5, "mean_absolute_difference_in_changes_between_members_as_percent_of_their_mean_size": 3.7}, "rev-vdW-DF2 against r²SCAN+rVV10": {"on_each_member's_sign": {"agree": 2, "disagree": 0}, "on_each_pair's_order": {"agree": 1, "disagree": 0}, "mean_difference": -1.05, "mean_absolute_difference_as_percent_of_the_mean_size": 36.6, "mean_absolute_difference_in_changes_between_members_as_percent_of_their_mean_size": 6.5}, "RPBE against r²SCAN+rVV10": {"on_each_member's_sign": {"agree": 2, "disagree": 0}, "on_each_pair's_order": {"agree": 1, "disagree": 0}, "mean_difference": -2.35, "mean_absolute_difference_as_percent_of_the_mean_size": 81.5, "mean_absolute_difference_in_changes_between_members_as_percent_of_their_mean_size": 9.3}}}]}